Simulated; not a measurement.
{"formula": "Er2HfS5", "space_group": "Pnma", "property": "point defect", "of": {"defect": "Al on Hf's site"}, "method": {"name": "r²SCAN supercell at one k-point, searched from several starting structures in PBEsol, corrected for its size, and set against HSE06's band edges", "program": "VASP 6.6.1, with our DFT code for the band edges and the permittivity, and pydefect 0.10.1 for the correction", "known_error": "Twenty-four acceptors' levels were 0.26 eV from measured ones on average, and mostly too deep; formation energies were 0.5 eV off for Schottky and Frenkel pairs, nearly all in halides, and a like calculation of neutral oxygen vacancies was 0.8 eV off."}, "notes": ["Charges from +1 to −1 were calculated, in a supercell of 64 atoms whose images lie 10.5 Å apart. There, at one mean-value k-point, away from Γ, VASP relaxed ten defect structures with PBEsol, and then, with r²SCAN, the best at each charge that the defect held. A relaxation stops, often at its first step in the second functional, once it is predicted to gain under 4 meV more in the first or 8 meV in the second, and that gain is counted. One that runs out of steps may have up to 50 meV left. The size correction (after Kumagai and Oba) uses a static permittivity of 16.8 to 19.1 by axis.", "This Al has no valence electron left to give once the defect's charge is −1, so at +1 the further holes are on the host's atoms. Only the nearest neighbours are listed, so longer bonds may be left out.", "The remaining notes are on the crystal's structure and ground state.", "Er is calculated as trivalent, with its 4f electrons held in the core, so their moment and levels are left out. Its PAW file is pslibrary's, regenerated with an added f projector that was set by agreement with VASP.", "The gap in r²SCAN is typically 20 to 30% too narrow, by our tests.", "The ground state's values with spin–orbit coupling are our DFT code's without it, plus the changes that VASP finds in r²SCAN, since our DFT code can't add it with our PAW files that hold 4f electrons in the core."], "caution": "Some of these results are doubtful; see the notes after them.", "structure": {"cell": {"a": 11.498, "b": 7.657, "c": 7.207}, "sites": [["Er", "8d", 0.1793, 0.003, 0.0191], ["Hf", "4c", 0.4951, 0.25, 0.0757], ["S", "4c", 0.2078, 0.25, 0.3081], ["S", "4c", 0.3193, 0.25, 0.8299], ["S", "4c", 0.497, 0.25, 0.4485], ["S", "8d", 0.0956, 0.036, 0.6598]], "relaxed_in": "r²SCAN", "starting_structure": "a calculated one from the Materials Project"}, "values": {"host_band_gap_eV": 2.08, "stable_charges": [1, -1], "further_charges_may_be_stable": true, "transition_levels": [{"charges": "+1/-1", "above_valence_band_eV": 0.79, "below_conduction_band_eV": 1.28}], "formation_energy_with_fermi_level_at_valence_band_top_eV": {"+1": 0.23, "-1": 1.81}, "formation_energy_with_fermi_level_in_mid_gap_eV": 0.77, "growth_for_these_energies": {"favours_the_defect": "most", "chemical_potentials_from_elements_at_0_K_eV": {"Al": -3.06, "Hf": -5.27}, "in_equilibrium_with": ["the phases into which the crystal would decompose, in its place", "solid Er₂S₃ (structure by analogy)", "solid HfS₂ from the Materials Project", "solid HfS₃ from the Materials Project", "solid Er₃AlS₆ (structure by analogy)"]}}, "ground_state": {"method": "r²SCAN", "program": "our DFT code", "energy_above_hull_meV_per_atom": 25, "magnetic_order_without_4f_moments": "none"}, "notes_on_the_results": {"notes": ["Aligned by the mean electrostatic potential, HSE06's valence-band top lies 0.35 eV below r²SCAN's, and its conduction-band bottom 0.12 eV above r²SCAN's, whose gap is 1.60 eV with the supercell's settings. These values leave out spin–orbit coupling, which narrows the ground state's gap by 0.05 eV. The 4f electrons of Er are held in the core, so any band edge, level or trapping that they would bring is left out. Unless it is said below, a deep level stays put while those edges move, so its depth changes by that edge's shift.", "The level (+1/−1) takes more than one electron at once, but there the charge 0 lies 0.03 eV higher with its hole self-trapped (and its self-interaction taken out), so near that a negative U isn't shown.", "At a charge of −1, it has 6 S at 2.40 to 2.53 Å, where Hf had 7 S at 2.50 to 2.69 Å (of which 1 S is now 3.46 Å away), and lies 0.4 Å off the site. At a charge of +1, it has 6 S at 2.29 to 2.60 Å, where Hf had 7 S at 2.50 to 2.69 Å (of which 1 S is now 3.44 Å away), and lies 0.5 Å off the site, and one S atom has moved 1.3 Å off its site, and two S have formed a bond of 2.08 Å.", "These energies put the crystal 25 meV per atom above its competing phases of other formulas, which is within the functional's error, so it is taken as level with them, which narrows the chemical potentials' range or fixes them.", "The following capture's numbers are only for information, and aren't settled, since one of its two states is never stable. At a charge of 0 the defect can capture an electron from the conduction-band bottom, which frees 1.32 eV. The atoms then move, by 2.4 amu^½ Å in mass-weighted distance, and give 0.35 eV to phonons, so the emission peaks at 0.96 eV. Of that relaxation, 0.13 eV is the correction for the cell's size, mostly for the ions' polarisation beyond it. The motion and its forces are only those within the cell. By the forces that set off that motion, the phonons' mean energy is 26 meV, and so the Huang–Rhys factor is 14. That makes the band 0.22 eV wide at half its height in the cold, and 0.33 eV at 300 K. The two states' parabolas cross 0.66 eV up, which is the classical barrier to capture without light. Any error in HSE06's gap passes into these energies. This capture is at the level (0/−1), 0.76 eV above the valence-band top and 1.32 eV below the conduction-band bottom. That isn't among the levels above, since the state at a charge of 0 misses being stable by 0.03 eV where it comes nearest. In that state the hole traps itself. 50% of its orbital is on one S. The S's 4 bonds to Er, of 2.73 Å, lengthen by between 0.07 and 0.10 Å.", "With the Fermi level at the valence-band top, the formation energy is 1.05 eV at a charge of 0. By these runs that charge is never stable.", "With the Fermi level less than 0.26 eV below the conduction-band bottom its energy is below zero, so it would form until it had pushed the Fermi level back."]}, "run_times": {"this_property": ["Our DFT code, r²SCAN single point (32 atoms, 18 k-points): 33 s on 4 vCPUs (Intel Xeon).", "Our DFT code, HSE06 single point (32 atoms, 18 k-points): 3.0 min on 32 vCPUs (Intel Xeon).", "Our DFT code, r²SCAN single point with band energies (32 atoms, 32 k-points, bands at 4 k-points): 16 s on 16 vCPUs (AMD EPYC).", "Our DFT code, r²SCAN DFPT Γ-point phonons, permittivity and Born charges with their ground state (32 atoms, 24 k-points, 144-point k-mesh for the field's response in a reduced basis): 31 min on 16 vCPUs (AMD EPYC).", "pydefect, finite-size charge corrections, 17 runs: 2 to 4 s each on 4 vCPUs (AMD EPYC), summing to 50 s.", "Its runs, timed or not, include those on the perfect crystal, and any on an element, but not those behind its hull of competing phases."]}}